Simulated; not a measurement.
{"guest": "Sb", "face": "Ru(10-10)", "about": "Sb in place of Ru, from the face inwards. That bears on whether it gathers at the face of a growing film of Ru, or is buried in it.", "method": "Plane-wave PAW DFT in VASP 6.6.1, with its usual datasets at 450 eV. rev-vdW-DF2 made the structures, from the proposals of the learned potential PET-MAD. RPBE, BEEF-vdW and r²SCAN+rVV10 are single points on those, with all lengths scaled to each one's own lattice. The face is an ideal one, in a small cell with no other defect, and energies are electronic unless they say otherwise. The slab is Ru60, 10.0 Å thick with its lowest 18 atoms held, in a cell of 0.69 nm² by 23.7 Å. Its k-mesh is 3×3 for structures and 4×4 shifted for energies, which are extrapolated from a Gaussian smearing of 0.2 eV, and have a dipole correction. The slab's runs have no spin, and each state was tested for a magnet from one start in rev-vdW-DF2. Against rev-vdW-DF2's, lengths are +0.9% in RPBE, +0.8% in BEEF-vdW, -0.3% in r²SCAN+rVV10. The guest is counted from SbH3 less 3/2 H2, in the gas, and the atom that it replaces from solid Ru.", "search": "One Ru atom was replaced in each of 4 of its planes. At each site, PET-MAD relaxed 32 starts up to 1.5 Å off the site, and DFT the lowest one or two that stayed within 2.4 Å of it and left the other atoms on theirs. Any structure in which whole planes of the film had slid was set aside, even if lower, since these values are for the unfaulted film. The guest may be lower between the atoms, on top of the face, or where a neighbour has filled the site, none of which is sought here, and nor is any barrier.", "known_errors": ["Our check against measurements, mostly quoted ones, had only lone atoms in pure metals, with no halogen and only two on a lattice site. It added the interstitials' zero-point energies. For the deepest H's energy against the enthalpy of solution in the bulk, in 14 cases (H), rev-vdW-DF2 was off by a mean 0.11 eV (24% of their mean size), and by 21% in the changes between them, which met our mark. The first figure is 42% in RPBE, 52% in BEEF-vdW and 23% in r²SCAN+rVV10. For the face's state against the deepest, beside the enthalpy of segregation, in 15 cases (C, S, Si and H), rev-vdW-DF2 was off by a mean 0.29 eV (23% of their mean size), and by 56% in the changes between them, which missed our mark. The first figure is 25% in RPBE, 25% in BEEF-vdW and 30% in r²SCAN+rVV10. Those on a lattice site were off by 0.70 eV (50%) and 0.75 eV (79%), against measurements that we had marked beforehand as weak.", "In random samples, the differences between a case's states and tops moved by a mean 0.01 eV (1% of their mean size) and at most 0.10 eV, in 174 cases, with two more k-points each way in rev-vdW-DF2. Lone atoms' formation energies then moved by a mean 0.01 eV (1% of their mean size) and at most 0.14 eV, in 171 cases. The Bader charges' grid wasn't tested.", "Our DFT code, a second code with its own datasets, differed on the energies between states and tops by a mean 0.02 eV (1% of their mean size) and at most 0.14 eV, in 122 cases, and in r²SCAN+rVV10 by a mean 0.02 eV (1% of their mean size) and at most 0.15 eV, in 122 cases. It didn't repeat the formation energies.", "On lattice sites, a larger slab moved those differences in rev-vdW-DF2 by a mean 0.11 eV (13% of their mean size) and at most 0.53 eV, in 18 cases, and the formation energies by a mean 0.09 eV (5% of their mean size) and at most 0.59 eV, in 20 cases.", "Between the atoms, a larger slab moved those differences in rev-vdW-DF2 by a mean 0.08 eV (4% of their mean size) and at most 0.37 eV, in 9 cases, and the formation energies by a mean 0.05 eV (4% of their mean size) and at most 0.20 eV, in 9 cases.", "With three times the starts, on the same potential, 1 of 119 states and 1 of 15 tops were new or over 0.05 eV lower."], "sites": [{"site_under_the_outermost_atoms_Å": 0.0, "the_guest_lies": "in the site", "formation_energy_eV": {"rev-vdW-DF2": -3.42, "RPBE": -2.8, "BEEF-vdW": -3.21, "r²SCAN+rVV10": -3.52, "range": "0.72 eV, 22% of their mean size", "signs": "agree"}, "energy_over_that_at_4.6_Å_eV": {"rev-vdW-DF2": -3.0, "RPBE": -2.77, "BEEF-vdW": -2.73, "r²SCAN+rVV10": -3.08, "range": "0.35 eV, 12% of their mean size", "signs": "agree"}, "in_rev-vdW-DF2": {"move_off_the_site_Å": 0.44, "height_over_the_clean_face's_outermost_atoms_Å": 0.44, "nearest_neighbours_Å": {"Ru": [2.78, 2.78, 2.78, 2.78, 2.83, 2.83, 3.03, 3.03]}, "bader_charge_e": 0.19, "largest_move_of_a_film_atom_Å": 0.11, "it_and_its_neighbours_Å": "Sb 0.00 0.00 0.44; Ru 1.34 2.16 -0.69; Ru 1.34 -2.16 -0.69; Ru -1.34 2.16 -0.70; Ru -1.34 -2.16 -0.70; Ru 2.80 0.00 0.04; Ru -2.81 0.00 0.04; Ru 1.35 0.00 -2.27; Ru -1.35 0.00 -2.27"}}, {"site_under_the_outermost_atoms_Å": 0.7, "the_guest_lies": "beside or over the vacancy, rather than in it", "formation_energy_eV": {"rev-vdW-DF2": -2.98, "RPBE": -2.45, "BEEF-vdW": -2.77, "r²SCAN+rVV10": -3.12, "range": "0.67 eV, 24% of their mean size", "signs": "agree"}, "energy_over_that_at_4.6_Å_eV": {"rev-vdW-DF2": -2.56, "RPBE": -2.42, "BEEF-vdW": -2.28, "r²SCAN+rVV10": -2.68, "range": "0.40 eV, 16% of their mean size", "signs": "agree"}, "in_rev-vdW-DF2": {"move_off_the_site_Å": 1.51, "height_over_the_clean_face's_outermost_atoms_Å": 0.83, "nearest_neighbours_Å": {"Ru": [2.7, 2.7, 2.7, 2.7, 3.11, 3.11]}, "bader_charge_e": 0.17, "largest_move_of_a_film_atom_Å": 0.04, "it_and_its_neighbours_Å": "Sb 0.00 0.00 0.83; Ru 1.37 2.16 -0.03; Ru 1.37 -2.16 -0.03; Ru -1.37 2.16 -0.03; Ru -1.37 -2.16 -0.03; Ru 2.72 0.00 -0.68; Ru -2.72 0.00 -0.68"}}, {"site_under_the_outermost_atoms_Å": 3.0, "the_guest_lies": "in the site", "formation_energy_eV": {"rev-vdW-DF2": -0.22, "RPBE": 0.15, "BEEF-vdW": -0.32, "r²SCAN+rVV10": -0.25, "range": "0.47 eV, 200% of their mean size", "signs": "differ"}, "energy_over_that_at_4.6_Å_eV": {"rev-vdW-DF2": 0.2, "RPBE": 0.18, "BEEF-vdW": 0.17, "r²SCAN+rVV10": 0.19, "range": "0.03 eV, 16% of their mean size", "signs": "agree"}, "in_rev-vdW-DF2": {"move_off_the_site_Å": 0.01, "height_over_the_clean_face's_outermost_atoms_Å": -3.01, "nearest_neighbours_Å": {"Ru": [2.71, 2.71, 2.71, 2.71, 2.72, 2.72, 2.76, 2.76, 2.77, 2.77, 2.79, 2.79]}, "bader_charge_e": 0.53, "largest_move_of_a_film_atom_Å": 0.11, "it_and_its_neighbours_Å": "Sb 0.00 0.00 -3.01; Ru 1.38 2.19 -2.18; Ru 1.38 -2.19 -2.18; Ru -1.38 2.19 -2.18; Ru -1.38 -2.19 -2.18; Ru 0.00 -2.19 -4.62; Ru 0.00 2.19 -4.62; Ru -1.39 0.00 -5.39; Ru 1.39 0.00 -5.39; Ru -2.77 0.00 -2.98; Ru 2.77 0.00 -2.98; Ru 1.36 0.00 -0.57; Ru -1.36 0.00 -0.57"}}, {"site_under_the_outermost_atoms_Å": 4.6, "the_guest_lies": "in the site", "formation_energy_eV": {"rev-vdW-DF2": -0.42, "RPBE": -0.03, "BEEF-vdW": -0.48, "r²SCAN+rVV10": -0.44, "range": "0.45 eV, 131% of their mean size", "signs": "too near zero to tell"}, "in_rev-vdW-DF2": {"move_off_the_site_Å": 0.02, "height_over_the_clean_face's_outermost_atoms_Å": -4.57, "nearest_neighbours_Å": {"Ru": [2.71, 2.71, 2.71, 2.71, 2.74, 2.74, 2.77, 2.77, 2.79, 2.79, 2.79, 2.79]}, "bader_charge_e": 0.47, "largest_move_of_a_film_atom_Å": 0.1, "it_and_its_neighbours_Å": "Sb 0.00 0.00 -4.57; Ru -1.38 2.19 -5.36; Ru -1.38 -2.19 -5.36; Ru 1.38 2.19 -5.37; Ru 1.38 -2.19 -5.37; Ru 0.00 -2.19 -2.93; Ru 0.00 2.19 -2.93; Ru 2.77 0.00 -4.57; Ru -2.77 0.00 -4.57; Ru 1.39 0.00 -2.14; Ru -1.37 0.00 -7.00; Ru 1.37 0.00 -7.00; Ru -1.39 0.00 -2.14"}}], "run_times": ["rev-vdW-DF2 single points on a crystal at several volumes in VASP (2 atoms): 370 s on 16 vCPUs (AMD EPYC).", "RPBE single points on a crystal at several volumes in VASP (2 atoms): 45 s on 16 vCPUs (AMD EPYC).", "BEEF-vdW single points on a crystal at several volumes in VASP (2 atoms): 384 s on 16 vCPUs (AMD EPYC).", "r²SCAN+rVV10 single points on a crystal at several volumes in VASP (2 atoms): 132 s on 16 vCPUs (AMD EPYC).", "a search with the learned potential PET-MAD, 5 runs (60 atoms): 47 to 69 s each on 16 vCPUs (AMD EPYC).", "rev-vdW-DF2 relaxation of a slab in VASP, with the learned potential PET-MAD choosing the steps, 6 runs (60 atoms): 862 to 2,382 s each on 16 vCPUs (AMD EPYC, Intel Xeon).", "rev-vdW-DF2 single point on a slab in VASP, with Bader's charges by critic2, 5 runs (60 atoms): 1,011 to 1,452 s each on 16 vCPUs (AMD EPYC, Intel Xeon).", "RPBE, BEEF-vdW and r²SCAN+rVV10 single points on a slab in VASP, 5 runs (60 atoms): 2,669 to 5,467 s each on 16 vCPUs (AMD EPYC).", "rev-vdW-DF2 test for spin in VASP, 5 runs (60 atoms): 1,691 to 2,968 s each on 16 vCPUs (AMD EPYC).", "rev-vdW-DF2 relaxation of a molecule, and its single points in four functionals, in VASP, 2 runs (2 to 4 atoms): 132 to 213 s each on 16 vCPUs (AMD EPYC)."]}